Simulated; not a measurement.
{"material": "amorphous Ge₂₈Sn₈Te₆₄", "family": "selector and phase-change alloys", "design": {"base": "Te", "second": "Sn", "second_percent": 8, "third": "Ge", "third_percent": 28, "fourth": null, "fourth_percent": 0}, "nominal_atomic_percent": {"Ge": 28.0, "Sn": 8.0, "Te": 64.0}, "method": "One cell of this glass, which learned potentials quenched from the melt and DFT then relaxed. One cell's values scatter about the glass's. The melts were cooled under a load, which was chosen to bring six trial glasses near their measured densities. So fast a quench leaves more disorder than a real glass has, and the composition may really crystallise or unmix. The cells were relaxed in r²SCAN+rVV10 at one k-point, without spin, first by VASP and then more tightly by our DFT code, which moved this cell's atoms by up to 0.06 Å. The density, the neighbours, the spectrum and HSE06's levels are our DFT code's, of the cells as it left them. The moduli, the formation energy and any dielectric constant are VASP's, of the cells as VASP had left them. A cell counts as relaxed if no force is over 0.15 eV/Å. A learned potential proposes how the ions follow a strain or a field, and directions in which it slides are pinned. That can leave one cell's modulus a fifth too high. The moduli are Voigt's averages, an upper bound. Neighbours are counted within 0.4 Å of the sum of their covalent radii but not across four-membered rings, and their means are over the atoms. The mean bond length averages each kind of bond's median. The formation energy is from the elements' crystals and molecules, whose runs had their own cutoff and k-meshes, with no correction. The electrons' responses are plain r²SCAN's. The spectrum is our DFT code's, of independent electrons on a 2×2×2 mesh, with the empty bands raised by HSE06's shift. Tauc's line is fitted where α is 100,000 to 400,000 per cm. The index is at 1550 nm, from that spectrum alone. The index leaves out the defects' absorption, below the Tauc gap or under 0.25 eV in r²SCAN. A nearly gapless cell's index can be a fifth from the others'. In plain r²SCAN this cell's gap is 0.31 eV at Γ, but 0.03 eV on the spectrum's mesh, so a gap at Γ overstates its band gap.", "check_against_measurements": {"summary": "Against measurements on chalcogenide films and glasses, this method's mean error, and its root-mean-square error in a change, were: density 3% low and 4% (32 cases, and 1 with no value); Young's modulus 14% low and 20% (32 cases); index 7% high and 11% (18 cases); dielectric constant κ 4% high and 24% (8 cases, and 2 with no value); Tauc gap 22% low and 29% (27 cases). Over amorphous materials of all sorts, they were 1% high and 2% for 50 bond lengths, and 1% high and 13% for 53 coordination numbers. Between like materials the Tauc gap did no better than predicting no change. There were too few cases to judge dielectric constant κ. No formation energy or thermal conductivity was compared. The check didn't have our DFT code's relaxation, spectra and levels, so the errors with those are untested.", "properties": {"density": {"bar": "met", "least_change_taken_as_resolved": "10%"}, "Young's modulus": {"bar": "missed, with an error in a change of 20%, against a bar of 13% and 44% for predicting no change", "least_change_taken_as_resolved": "22%"}, "refractive index": {"bar": "missed, with an error in a change of 11%, against a bar of 3.5% and 22% for predicting no change", "least_change_taken_as_resolved": "13%"}, "mean bond length": {"bar": "missed, with an error in a change of 2.7% among films, against a bar of 2% and 22% for predicting no change", "least_change_taken_as_resolved": "4%"}, "mean coordination number": {"bar": "missed, with an error in a change of 13% (15% among films), against a bar of 10% and 69% for predicting no change", "least_change_taken_as_resolved": "17%"}}, "failed": {"Tauc gap, between like materials": "an error in a change of 29%, against a bar of 9% and 24% for predicting no change"}}, "atoms_in_the_cell": {"Ge": 28, "Sn": 8, "Te": 64}, "density_g_per_cm3": 5.47, "youngs_modulus_gpa": null, "mean_coordination": 2.74, "mean_bond_length_angstrom": 2.733, "formation_energy_ev_per_atom": 0.026, "refractive_index": 4.152, "tauc_gap_ev": 0.534, "bulk_modulus_gpa": null, "shear_modulus_gpa": null, "hse06_gap_between_levels_at_gamma_ev": 0.419, "failures": ["It gave no response to a field. As VASP had left it, its gap in r²SCAN is under 0.25 eV, which is too narrow for a finite field."], "structure_from_the_learned_potential": {"cubic_cell_side_angstrom": 14.861, "positions_angstrom": {"Ge": [[11.212, 4.821, 0.211], [2.165, 2.266, 5.52], [10.81, 5.222, 3.637], [5.764, 1.496, 9.233], [0.332, 10.707, 2.005], [9.805, 1.174, 2.441], [12.799, 2.004, 8.5], [2.215, 2.574, 13.706], [8.652, 6.645, 12.898], [14.736, 10.548, 8.166], [3.622, 3.572, 2.488], [14.208, 13.853, 5.983], [8.336, 13.119, 10.364], [10.039, 9.927, 11.708], [1.865, 8.242, 0.201], [8.878, 7.861, 9.357], [4.779, 7.264, 3.749], [3.977, 6.802, 11.937], [4.854, 13.652, 1.475], [1.941, 12.019, 8.296], [6.226, 6.623, 0.234], [9.463, 1.409, 9.575], [8.921, 7.575, 5.506], [12.583, 13.629, 1.623], [3.916, 14.255, 12.652], [13.42, 6.149, 8.961], [1.992, 8.06, 9.293], [6.55, 0.681, 1.506]], "Sn": [[6.106, 10.445, 5.5], [12.358, 6.961, 11.557], [8.175, 13.797, 5.129], [12.15, 12.753, 9.252], [0.01, 13.988, 12.649], [2.04, 3.381, 10.058], [0.718, 1.081, 2.216], [7.689, 4.657, 1.534]], "Te": [[3.496, 1.007, 3.669], [8.642, 4.948, 4.98], [6.238, 9.219, 14.656], [1.195, 3.724, 1.137], [11.18, 1.96, 6.473], [14.322, 14.725, 8.681], [9.098, 3.916, 13.872], [5.921, 13.088, 13.864], [4.36, 1.784, 11.563], [13.973, 10.7, 10.704], [0.129, 7.832, 7.462], [2.924, 10.247, 2.009], [4.762, 5.437, 5.608], [6.464, 4.081, 9.426], [11.003, 8.588, 13.679], [12.763, 11.385, 6.693], [13.93, 9.053, 3.5], [11.325, 6.039, 7.344], [2.174, 14.751, 14.597], [2.385, 12.696, 11.273], [3.565, 9.913, 8.394], [5.395, 13.47, 6.04], [9.591, 14.003, 8.173], [0.171, 2.021, 11.933], [5.434, 2.806, 0.426], [3.859, 6.393, 1.422], [6.331, 11.519, 9.819], [11.636, 2.041, 10.832], [14.855, 6.95, 1.988], [14.735, 13.052, 3.031], [1.803, 5.766, 12.897], [13.189, 4.86, 13.47], [3.915, 6.305, 9.352], [8.688, 3.106, 7.773], [5.981, 5.405, 12.73], [11.239, 14.316, 3.788], [7.148, 8.304, 3.456], [9.077, 10.99, 5.946], [7.714, 0.624, 11.352], [6.626, 12.241, 3.058], [11.729, 3.13, 2.282], [7.601, 1.759, 3.75], [2.097, 4.845, 5.038], [8.845, 0.259, 0.217], [13.081, 0.812, 0.165], [3.13, 9.152, 4.559], [7.118, 7.561, 7.496], [9.291, 11.609, 1.445], [10.222, 10.092, 3.6], [14.537, 1.853, 4.934], [11.056, 9.346, 9.347], [9.742, 5.668, 10.592], [7.607, 8.986, 11.358], [12.846, 6.048, 5.026], [11.9, 11.465, 0.337], [14.602, 3.892, 8.067], [0.303, 10.644, 14.329], [1.873, 12.872, 5.8], [2.976, 1.555, 7.894], [10.36, 6.869, 1.644], [4.671, 13.503, 8.733], [0.689, 8.292, 11.602], [4.057, 9.291, 12.876], [9.995, 12.445, 12.283]]}}, "structure_relaxed_by_dft": {"cubic_cell_side_angstrom": 15.014, "positions_angstrom": {"Ge": [[11.195, 4.823, 0.231], [2.183, 2.199, 5.621], [10.863, 5.363, 3.65], [5.772, 1.462, 9.367], [0.349, 10.963, 2.014], [9.926, 1.086, 2.211], [12.887, 1.886, 8.473], [2.269, 2.736, 13.837], [8.705, 6.784, 13.121], [14.83, 10.414, 8.202], [3.686, 3.637, 2.553], [14.276, 13.776, 6.015], [8.608, 13.225, 10.212], [10.324, 9.97, 11.745], [1.872, 8.478, 0.216], [8.979, 7.794, 9.489], [4.826, 7.364, 3.954], [4.152, 7.0, 12.192], [4.831, 13.716, 1.564], [1.757, 12.02, 8.452], [6.361, 6.836, 0.573], [9.547, 1.48, 9.57], [8.966, 7.749, 5.636], [12.863, 13.864, 1.65], [3.924, 14.526, 12.806], [13.626, 5.958, 9.071], [2.058, 8.108, 9.508], [6.474, 0.661, 1.551]], "Sn": [[6.103, 10.773, 5.537], [12.321, 6.764, 11.637], [8.27, 13.973, 5.074], [12.166, 12.598, 9.132], [0.11, 14.34, 12.858], [2.147, 3.286, 10.037], [0.626, 1.323, 2.284], [7.69, 4.471, 1.687]], "Te": [[3.388, 0.982, 3.67], [8.752, 5.109, 5.073], [6.315, 9.406, 14.862], [1.281, 3.874, 1.162], [11.213, 1.93, 6.493], [14.277, 14.676, 8.756], [9.101, 3.772, 14.17], [5.975, 13.347, 14.07], [4.483, 1.888, 11.742], [13.944, 10.629, 10.695], [0.21, 7.689, 7.648], [2.899, 10.314, 2.16], [4.856, 5.48, 5.778], [6.541, 4.045, 9.64], [11.526, 8.73, 13.658], [12.963, 11.283, 6.566], [14.016, 9.203, 3.355], [11.497, 6.031, 7.45], [2.248, 0.121, 14.829], [2.429, 13.045, 11.283], [3.51, 10.034, 8.583], [5.518, 13.797, 6.139], [9.861, 14.332, 8.051], [0.229, 2.189, 12.034], [5.415, 2.835, 0.467], [3.891, 6.536, 1.611], [6.588, 11.598, 9.804], [11.739, 2.134, 10.802], [14.438, 7.385, 1.358], [0.075, 13.34, 3.025], [1.921, 5.873, 12.953], [13.226, 4.864, 13.693], [4.082, 6.459, 9.624], [8.611, 3.211, 7.879], [6.1, 5.608, 13.17], [11.444, 14.551, 3.739], [7.185, 8.463, 3.636], [9.105, 11.218, 6.014], [7.799, 0.505, 11.26], [6.71, 12.346, 3.019], [11.762, 3.194, 2.324], [7.809, 1.84, 3.588], [2.19, 4.821, 5.317], [8.614, 0.011, 0.098], [13.278, 0.937, 0.174], [3.108, 9.225, 4.723], [7.174, 7.622, 7.641], [9.572, 11.819, 1.514], [10.212, 10.151, 3.664], [14.671, 1.908, 5.067], [11.271, 9.134, 9.405], [9.66, 5.571, 10.846], [7.836, 9.018, 11.538], [12.867, 6.288, 5.069], [12.112, 11.733, 0.347], [14.748, 3.713, 8.013], [0.591, 10.971, 14.49], [1.805, 12.851, 5.948], [2.918, 1.313, 7.958], [10.406, 6.938, 1.611], [4.872, 13.551, 8.857], [0.642, 8.218, 11.77], [4.218, 9.501, 13.046], [10.223, 12.531, 12.18]]}}, "structure_as_vasp_had_left_it": {"cubic_cell_side_angstrom": 15.024, "positions_angstrom": {"Ge": [[11.206, 4.822, 0.223], [2.182, 2.217, 5.623], [10.874, 5.355, 3.648], [5.778, 1.469, 9.362], [0.352, 10.967, 2.029], [9.924, 1.084, 2.207], [12.899, 1.895, 8.489], [2.274, 2.739, 13.848], [8.724, 6.767, 13.125], [14.857, 10.444, 8.22], [3.682, 3.65, 2.555], [14.284, 13.81, 6.031], [8.595, 13.218, 10.232], [10.319, 9.975, 11.759], [1.869, 8.477, 0.217], [8.993, 7.804, 9.488], [4.84, 7.377, 3.945], [4.148, 6.983, 12.188], [4.822, 13.734, 1.572], [1.8, 12.037, 8.456], [6.367, 6.842, 0.558], [9.555, 1.458, 9.576], [8.988, 7.756, 5.633], [12.862, 13.862, 1.645], [3.921, 14.536, 12.811], [13.63, 5.984, 9.07], [2.066, 8.103, 9.501], [6.47, 0.67, 1.551]], "Sn": [[6.119, 10.767, 5.541], [12.339, 6.781, 11.639], [8.28, 13.997, 5.093], [12.191, 12.624, 9.176], [0.096, 14.342, 12.879], [2.147, 3.306, 10.061], [0.627, 1.32, 2.289], [7.701, 4.489, 1.691]], "Te": [[3.386, 0.986, 3.674], [8.758, 5.108, 5.076], [6.318, 9.417, 14.855], [1.271, 3.878, 1.162], [11.229, 1.909, 6.498], [14.307, 14.703, 8.772], [9.106, 3.775, 14.172], [5.973, 13.358, 14.081], [4.482, 1.894, 11.745], [13.971, 10.646, 10.722], [0.209, 7.708, 7.642], [2.91, 10.329, 2.139], [4.862, 5.491, 5.774], [6.566, 4.049, 9.638], [11.517, 8.727, 13.675], [12.969, 11.318, 6.598], [14.039, 9.216, 3.405], [11.502, 6.04, 7.445], [2.247, 0.113, 14.844], [2.417, 13.038, 11.305], [3.528, 10.02, 8.559], [5.517, 13.79, 6.144], [9.865, 14.304, 8.068], [0.224, 2.185, 12.049], [5.419, 2.848, 0.465], [3.891, 6.543, 1.602], [6.562, 11.599, 9.826], [11.743, 2.114, 10.822], [14.452, 7.38, 1.42], [0.065, 13.349, 3.034], [1.916, 5.851, 12.948], [13.234, 4.867, 13.691], [4.09, 6.443, 9.613], [8.639, 3.19, 7.868], [6.103, 5.6, 13.169], [11.437, 14.552, 3.735], [7.203, 8.471, 3.623], [9.126, 11.229, 6.007], [7.796, 0.501, 11.269], [6.714, 12.37, 3.033], [11.777, 3.186, 2.315], [7.809, 1.847, 3.591], [2.188, 4.841, 5.305], [8.611, 0.006, 0.095], [13.278, 0.927, 0.166], [3.131, 9.252, 4.716], [7.184, 7.638, 7.637], [9.558, 11.835, 1.515], [10.223, 10.152, 3.653], [14.678, 1.923, 5.071], [11.281, 9.16, 9.413], [9.685, 5.571, 10.835], [7.832, 9.015, 11.539], [12.885, 6.286, 5.062], [12.11, 11.721, 0.349], [14.76, 3.73, 8.033], [0.562, 10.969, 14.506], [1.806, 12.874, 5.943], [2.929, 1.341, 7.963], [10.403, 6.934, 1.608], [4.86, 13.57, 8.867], [0.65, 8.226, 11.77], [4.193, 9.485, 13.061], [10.211, 12.536, 12.207]]}}, "notes_on_the_results": {"why_null": "Values of youngs_modulus_gpa, bulk_modulus_gpa and shear_modulus_gpa that aren't known to be sound are left out."}, "run_times": ["melt and quench on a learned NEP in LAMMPS, and an anneal on PET-MAD-S 1.6, 6 runs (100 atoms): 1,506 to 5,139 s each on 4 vCPUs (AMD EPYC, Intel Xeon).", "r²SCAN+rVV10 relaxation in our DFT code, 6 runs (100 atoms): 77 to 178 s each on 8 vCPUs (AMD EPYC, Intel Xeon).", "r²SCAN optical spectrum and HSE06 levels in our DFT code, 6 runs (100 atoms): 132 to 432 s each on 16 vCPUs (AMD EPYC, Intel Xeon)."]}